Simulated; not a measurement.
{"formula": "CaAl2Si2O8", "space_group": "P-3c1", "property": "dielectric response", "method": {"name": "r²SCAN perturbation theory, at 0 K", "program": "dft", "known_error": "In our tests against measurements, in r²SCAN, electronic permittivities of main-group and closed-shell compounds were typically 4% too high (65 crystals), and static ones under 20 were 4% off (85, mostly measured at room temperature)."}, "notes": ["The indices and the reflectance, at normal incidence, hold well below the gap and above the vibrations, and the polarisability is by Clausius and Mossotti's relation. A single permittivity is a mean over directions, and the single index and the reflectance follow from the mean electronic permittivity. The principal indices are listed lowest first, and the birefringence is their spread.", "Tensors have x along a and y in the plane of a and b, and a Born tensor is that of the atom at its site's listed position, with a row for each direction of the field. An element's sites are numbered in the structure's order.", "The listed frequencies are harmonic, at Γ and transverse, with each degenerate set given once. Stability away from Γ wasn't calculated.", "The remaining notes are on the crystal's structure and ground state.", "The gap in r²SCAN is typically 20 to 30% too narrow, by our tests."], "values": {"static_permittivity": 6.14, "electronic_permittivity": 2.53, "ionic_permittivity": 3.62, "refractive_index": 1.59, "principal_refractive_indices": [1.588, 1.588, 1.594], "birefringence": 0.006, "reflectance_below_the_gap": 0.052, "electronic_polarisability_Å3_per_formula_unit": 13.4, "static_permittivity_tensor": [[6.49, 0, 0], [0, 6.49, 0], [0, 0, 5.45]], "electronic_permittivity_tensor": [[2.52, 0, 0], [0, 2.52, 0], [0, 0, 2.54]], "born_charges_e": [{"site": "Ca", "mean": 2.46, "tensor": [[2.46, -0.05, 0], [0.05, 2.46, 0], [0, 0, 2.46]]}, {"site": "Al", "mean": 2.68, "tensor": [[2.65, 0.06, 0], [-0.06, 2.65, 0], [0, 0, 2.74]]}, {"site": "Si", "mean": 3.07, "tensor": [[3.03, 0.02, 0], [-0.02, 3.03, 0], [0, 0, 3.14]]}, {"site": "O1", "mean": -1.71, "tensor": [[-1.19, 0.01, 0], [-0.01, -1.19, 0], [0, 0, -2.74]]}, {"site": "O2", "mean": -1.76, "tensor": [[-2.01, -0.4, -0.06], [-0.41, -1.81, 0.31], [-0.08, 0.33, -1.46]]}], "infrared_active_frequencies_cm-1": [79, 146, 183, 192, 233, 252, 313, 345, 388, 484, 500, 570, 615, 679, 679, 895, 895, 922, 1181], "permittivity_that_each_adds": [0.01, 0.0, 0.65, 0.82, 0.52, 0.04, 0.0, 0.0, 0.29, 0.01, 0.16, 0.18, 0.14, 0.15, 0.1, 0.04, 0.37, 0.0, 0.12], "other_optical_frequencies_cm-1": [79, 124, 134, 178, 221, 251, 255, 272, 320, 331, 337, 364, 400, 441, 448, 485, 501, 576, 682, 685, 686, 801, 804, 898, 898, 911, 915, 921, 1131, 1132, 1275], "highest_polar_longitudinal_frequency_cm-1": 1275}, "measured": ["Measured on CaAl2Si2O8 (anorthite, P-1): refractive index 1.585 (at 589 nm, average over directions).", "Measured on CaAl2Si2O8 (anorthite, P-1): refractive index 1.585 (average index).", "Measured on CaAl2Si2O8 (anorthite, P-1): size of the birefringence 0.013 (single crystal, at 589 nm).", "Measured on CaAl2Si2O8 (anorthite, P-1): static permittivity 7.4 (ceramic, microwave frequency).", "Measured on CaAl2Si2O8 (anorthite, P-1): static permittivity 6.9 (at 50 Hz).", "Measured on CaAl2Si2O8 (anorthite, P-1): static permittivity 6.9 (at 1 MHz)."], "structure": {"cell": {"a": 5.111, "c": 14.725}, "sites": [["Ca", "2b", 0, 0, 0], ["Al", "4d", "1/3", "2/3", 0.1409], ["Si", "4d", "1/3", "2/3", 0.3641], ["O", "4d", "1/3", "2/3", 0.2565], ["O", "12g", 0.0135, 0.3908, 0.4034]], "relaxed_in": "r²SCAN", "starting_structure": "a calculated one from the Materials Project"}, "ground_state": {"method": "r²SCAN", "program": "dft", "energy_above_hull_meV_per_atom": 1, "magnetic_order": "none"}, "notes_on_the_results": {"notes": ["Of the 3.62 that the ions add to the mean permittivity, 0.82 comes from the vibration at 192 cm⁻¹ (kinetic energy 77% Ca and 18% O), 0.65 from that at 183 cm⁻¹ (73% Ca and 23% O) and 0.52 from that at 233 cm⁻¹ (72% Ca and 26% O). The polar vibrations' mean frequency, weighted by what each adds and taken over inverse squares, is 252 cm⁻¹.", "The lowest optical vibration's kinetic energy is 43% O, 20% Al, 19% Ca and 18% Si, and the highest one's 71% O and 21% Si.", "The structure's symmetry forbids piezoelectricity."]}, "run_times": {"this_property": ["r²SCAN DFPT Γ-point phonons, permittivity and Born charges with their ground state (26 atoms, 36 k-points, further k-points of its own for the field's response): 58 s on 16 vCPUs (Intel Xeon)."]}}